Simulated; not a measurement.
{"material": "amorphous Si₉₀Zn₁₀ oxide", "family": "silicate glasses and oxynitrides", "design": {"base": "Si", "second": "Zn", "second_percent": 10, "third": null, "third_percent": 0, "fourth": null, "fourth_percent": 0, "nitrogen": 0}, "nominal_atomic_percent": {"O": 65.52, "Si": 31.03, "Zn": 3.45}, "method": "One cell of this glass, which learned potentials quenched from the melt and DFT then relaxed. One cell's values scatter about the glass's. Springs kept the hot anions from pairing. So fast a quench leaves more disorder than a real glass has, and the composition may really crystallise or unmix. VASP then calculated the cells in r²SCAN+rVV10 at one k-point, without spin. A cell counts as relaxed if no force is over 0.15 eV/Å. A learned potential proposes how the ions follow a strain or a field, and directions in which it slides are pinned. That can leave one cell's modulus a fifth too high. The moduli are Voigt's averages, an upper bound. Neighbours are counted within 1.32 times the cation's usual distance to its three nearest anions, and their means are over the cations. The mean bond length averages each kind of bond's median. The formation energy is from the elements' crystals and molecules, whose runs had their own cutoff and k-meshes, with no correction. The electrons' responses are plain r²SCAN's. The spectrum is of independent electrons on a finer mesh, with the empty bands raised by HSE06's shift. Tauc's line is fitted where α is 30,000 to 200,000 per cm, and no gap is given where it ends well below the cells' lowest transitions. The index is at 633 nm, from ε∞ in a finite field, with that spectrum's dispersion.", "check_against_measurements": {"summary": "Against measurements on dense films and bulk glasses of oxides and oxynitrides, this method's mean error, and its root-mean-square error in a change, were: density 1% low and 5% (45 cases); Young's modulus 18% low and 21% (29 cases); index 1% high and 3% (34 cases); dielectric constant κ 3% low and 37% (76 cases); Tauc gap 13% low and 23% (31 cases, and 1 with no value). Over amorphous materials of all sorts, they were 1% high and 2% for 50 bond lengths, and 1% high and 13% for 53 coordination numbers. No formation energy or thermal conductivity was compared.", "properties": {"density": {"bar": "met", "least_change_taken_as_resolved": "12%"}, "Young's modulus": {"bar": "missed, with an error in a change of 21% (23% among films), against a bar of 11% and 64% for predicting no change", "least_change_taken_as_resolved": "26%"}, "refractive index": {"bar": "missed, with an error in a change of 4.1% among films, against a bar of 3.5% and 19% for predicting no change", "least_change_taken_as_resolved": "7%"}, "dielectric constant κ": {"bar": "missed, with an error in a change of 37% (45% among films), against a bar of 15% and 90% for predicting no change", "least_change_taken_as_resolved": "57%"}, "Tauc gap": {"bar": "missed, with an error in a change of 23%, against a bar of 9% and 39% for predicting no change", "least_change_taken_as_resolved": "26%"}, "mean bond length": {"bar": "missed, with an error in a change of 2.7% among films, against a bar of 2% and 22% for predicting no change", "least_change_taken_as_resolved": "4%"}, "mean coordination number": {"bar": "missed, with an error in a change of 13% (15% among films), against a bar of 10% and 69% for predicting no change", "least_change_taken_as_resolved": "17%"}}}, "atoms_in_the_cell": {"O": 65, "Si": 31, "Zn": 3}, "density_g_per_cm3": 2.411, "youngs_modulus_gpa": 64.027, "mean_coordination": 3.941, "mean_bond_length_angstrom": 1.637, "formation_energy_ev_per_atom": -2.893, "static_dielectric_constant": 4.438, "refractive_index": 1.491, "tauc_gap_ev": 6.076, "bulk_modulus_gpa": 37.996, "shear_modulus_gpa": 26.259, "electronic_dielectric_constant": 2.2, "hse06_gap_between_levels_at_gamma_ev": 5.931, "failures": [], "structure_from_the_learned_potential": {"cubic_cell_side_angstrom": 11.362, "positions_angstrom": {"O": [[6.762, 7.657, 10.627], [10.101, 3.815, 4.274], [11.041, 1.682, 0.975], [8.845, 0.961, 11.097], [3.091, 0.981, 0.959], [3.929, 0.511, 9.843], [7.889, 0.84, 7.805], [0.047, 8.765, 9.39], [6.118, 1.4, 2.978], [7.679, 7.226, 4.158], [0.133, 8.183, 0.588], [9.717, 10.87, 1.726], [7.638, 3.176, 4.388], [7.097, 10.438, 2.199], [5.778, 7.923, 8.268], [4.546, 2.794, 10.873], [2.08, 4.405, 8.891], [1.117, 2.252, 7.471], [2.203, 9.95, 10.251], [8.861, 8.423, 2.219], [0.705, 8.261, 3.147], [4.831, 9.491, 10.269], [1.024, 0.103, 5.782], [6.974, 0.77, 5.322], [0.523, 3.646, 10.789], [1.889, 10.037, 1.632], [7.059, 6.538, 1.716], [9.442, 7.391, 10.485], [5.204, 2.754, 5.14], [11.185, 4.123, 1.877], [3.559, 3.18, 7.145], [6.307, 4.643, 0.143], [0.411, 6.224, 10.073], [10.308, 0.886, 7.012], [8.089, 9.046, 8.861], [5.398, 1.212, 7.321], [0.83, 11.141, 8.4], [1.551, 4.714, 6.43], [8.936, 3.036, 6.609], [4.177, 6.994, 10.274], [4.545, 6.121, 1.409], [2.28, 0.409, 3.482], [5.429, 4.503, 9.0], [5.665, 0.636, 0.531], [3.576, 9.957, 7.979], [3.354, 5.628, 4.726], [8.3, 9.631, 11.354], [9.329, 3.489, 0.058], [2.945, 9.715, 5.085], [4.452, 10.701, 2.434], [8.619, 5.407, 5.73], [3.253, 6.73, 7.159], [9.372, 5.844, 2.67], [0.37, 5.78, 3.766], [2.533, 5.292, 11.271], [10.163, 7.523, 5.041], [6.572, 10.091, 6.953], [11.126, 10.948, 10.798], [1.384, 7.261, 5.562], [3.397, 0.956, 5.714], [7.945, 7.794, 6.633], [2.556, 7.628, 1.133], [9.512, 2.44, 9.054], [7.086, 2.704, 10.057], [5.871, 4.358, 2.773]], "Si": [[3.435, 6.543, 0.36], [10.197, 0.404, 0.458], [0.532, 0.752, 7.156], [6.518, 2.026, 4.394], [11.053, 7.621, 10.488], [0.705, 10.224, 9.711], [8.616, 2.415, 10.413], [5.845, 0.089, 2.045], [10.572, 4.87, 3.143], [4.361, 2.007, 6.377], [1.318, 8.533, 1.656], [5.389, 8.043, 9.876], [4.297, 1.244, 11.235], [6.691, 0.342, 6.865], [9.159, 1.812, 7.616], [2.404, 6.022, 5.924], [1.344, 4.908, 10.257], [5.971, 5.353, 1.533], [7.092, 8.721, 7.633], [10.847, 3.237, 0.592], [2.438, 11.211, 5.008], [8.466, 9.847, 1.581], [2.013, 3.576, 7.48], [3.617, 10.317, 9.505], [0.283, 7.279, 4.366], [8.649, 6.999, 5.426], [8.816, 3.867, 5.254], [2.913, 11.197, 2.118], [8.185, 8.402, 10.342], [8.242, 7.001, 2.659], [5.802, 3.683, 10.31]], "Zn": [[4.211, 5.68, 8.389], [3.173, 8.727, 6.653], [4.665, 4.63, 4.071]]}}, "structure_relaxed_by_dft": {"cubic_cell_side_angstrom": 11.321, "positions_angstrom": {"O": [[6.725, 7.63, 10.628], [10.111, 3.771, 4.331], [11.03, 1.65, 1.002], [8.807, 0.96, 11.103], [3.066, 1.014, 0.904], [3.9, 0.509, 9.758], [7.876, 0.79, 7.827], [0.036, 8.713, 9.33], [6.101, 1.363, 2.967], [7.632, 7.168, 4.145], [0.098, 8.176, 0.577], [9.707, 10.801, 1.745], [7.632, 3.17, 4.338], [7.065, 10.379, 2.149], [5.738, 7.852, 8.26], [4.514, 2.805, 10.747], [2.116, 4.397, 8.895], [1.126, 2.257, 7.493], [2.186, 9.902, 10.204], [8.832, 8.356, 2.216], [0.666, 8.249, 3.134], [4.808, 9.467, 10.228], [1.037, 0.173, 5.734], [6.961, 0.784, 5.332], [0.542, 3.612, 10.774], [1.826, 10.05, 1.627], [7.082, 6.428, 1.703], [9.399, 7.315, 10.424], [5.197, 2.755, 5.105], [11.196, 4.086, 1.918], [3.543, 3.2, 7.086], [6.203, 4.694, 0.066], [0.442, 6.191, 10.067], [10.273, 0.923, 6.964], [8.035, 9.002, 8.834], [5.4, 1.258, 7.328], [0.821, 11.087, 8.342], [1.509, 4.73, 6.447], [8.813, 3.02, 6.629], [4.143, 6.958, 10.257], [4.545, 6.179, 1.456], [2.305, 0.493, 3.439], [5.459, 4.489, 8.864], [5.642, 0.666, 0.493], [3.553, 9.879, 7.924], [3.322, 5.565, 4.705], [8.325, 9.578, 11.306], [9.315, 3.477, 0.113], [2.897, 9.698, 4.994], [4.416, 10.658, 2.36], [8.593, 5.38, 5.73], [3.262, 6.73, 7.103], [9.374, 5.789, 2.72], [0.406, 5.761, 3.804], [2.536, 5.252, 11.314], [10.116, 7.505, 5.044], [6.499, 10.055, 6.949], [11.07, 10.9, 10.74], [1.391, 7.275, 5.555], [3.445, 0.928, 5.693], [7.882, 7.765, 6.607], [2.523, 7.635, 1.136], [9.504, 2.42, 9.057], [7.079, 2.718, 10.033], [5.783, 4.258, 2.688]], "Si": [[3.417, 6.536, 0.4], [10.169, 0.385, 0.475], [0.534, 0.775, 7.125], [6.512, 2.017, 4.367], [11.006, 7.577, 10.44], [0.688, 10.175, 9.655], [8.599, 2.415, 10.413], [5.821, 0.082, 1.996], [10.582, 4.822, 3.192], [4.363, 2.02, 6.355], [1.277, 8.536, 1.647], [5.355, 8.006, 9.87], [4.275, 1.262, 11.138], [6.666, 0.345, 6.873], [9.116, 1.8, 7.623], [2.386, 6.005, 5.9], [1.375, 4.875, 10.263], [5.927, 5.321, 1.506], [7.033, 8.68, 7.612], [10.84, 3.209, 0.631], [2.438, 11.214, 4.954], [8.454, 9.783, 1.579], [2.01, 3.588, 7.48], [3.591, 10.269, 9.443], [0.276, 7.275, 4.367], [8.604, 6.968, 5.417], [8.785, 3.839, 5.261], [2.885, 11.196, 2.069], [8.154, 8.346, 10.308], [8.23, 6.93, 2.661], [5.781, 3.691, 10.204]], "Zn": [[4.282, 5.726, 8.295], [3.124, 8.705, 6.559], [4.584, 4.53, 4.007]]}}, "run_times": ["melt and quench on the learned potential PET-MAD-S 1.6 (with VASP's single points, to correct its pressure), 6 runs (99 to 101 atoms): 4,274 to 6,325 s each on 4 vCPUs (AMD EPYC, Intel Xeon).", "r²SCAN+rVV10 relaxation in VASP, 6 runs (99 to 101 atoms): 655 to 2,106 s each on 16 vCPUs (AMD EPYC, Intel Xeon).", "r²SCAN response to a field in VASP, 4 runs (99 to 101 atoms): 728 to 2,716 s each on 16 vCPUs (AMD EPYC, Intel Xeon).", "r²SCAN response to a field in VASP (again, by damped steps, as the Born charges had missed their sum rule), 2 runs (99 to 101 atoms): 2,381 to 3,286 s each on 16 vCPUs (AMD EPYC).", "r²SCAN+rVV10 force constants in VASP, 4 runs (99 to 101 atoms): 1,135 to 1,868 s each on 16 vCPUs (AMD EPYC).", "r²SCAN+rVV10 elastic constants in VASP, 6 runs (99 to 101 atoms): 1,935 to 3,060 s each on 16 vCPUs (AMD EPYC).", "HSE06 levels in VASP, 4 runs (99 to 101 atoms): 161 to 224 s each on 16 vCPUs (AMD EPYC, Intel Xeon).", "r²SCAN optical spectrum in VASP, 4 runs (99 to 101 atoms): 376 to 1,190 s each on 16 vCPUs (AMD EPYC, Intel Xeon)."]}